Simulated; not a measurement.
{"formula": "CaAu2GaSn", "space_group": "P4/nmm", "property": "Bader charges", "method": {"name": "r²SCAN, with Bader's analysis of the density", "program": "our DFT code", "known_error": "In our tests on over 100 crystals, our DFT code's and VASP's mean charges of an element differed by 0.01 e in the median, and by about 0.3 e at most, in perchlorates, where our DFT code's match a calculation with all the electrons."}, "notes": ["Sites are numbered by element in the order of the structure's list, and are given only where an element's atoms differ by 0.05 e or more.", "A Bader charge is not an oxidation state: in a salt it's usually smaller, and in an alloy it also counts how the atoms share the space.", "Our own script averages the atoms' charges, and gives any maximum of the density on a bond between two like atoms of a non-metal or metalloid to those atoms.", "Electrons between the atoms, as in an electride, count as an atom's unless the density has a maximum there.", "The values leave out spin–orbit coupling."], "values": {"mean_charges_e": {"Ca": 1.48, "Au": -1.07, "Ga": 0.42, "Sn": 0.23}, "charges_of_unlike_sites_e": {"Au1": -0.94, "Au2": -1.19}, "mean_basin_volumes_Å3": {"Ca": 15.1, "Au": 27.8, "Ga": 16.0, "Sn": 24.3}}, "structure": {"origin_choice": 2, "cell": {"a": 4.503, "c": 10.949}, "sites": [["Ca", "2c", 0.25, 0.25, 0.231], ["Au", "2a", 0.75, 0.25, 0], ["Au", "2c", 0.25, 0.25, 0.658], ["Ga", "2c", 0.25, 0.25, 0.8833], ["Sn", "2b", 0.75, 0.25, 0.5]], "relaxed_in": "r²SCAN", "starting_structure": "a calculated one from the Open Quantum Materials Database"}, "ground_state": {"method": "r²SCAN", "program": "our DFT code", "energy_above_hull_meV_per_atom": 24, "magnetic_order": "none"}, "run_times": {"this_property": ["Our DFT code, r²SCAN single point with Bader charges (10 atoms, 384 k-points): 27 s on 4 vCPUs (AMD EPYC)."]}}